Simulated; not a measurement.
{"material": "NiSi₂ on GaSb(001)", "family": "semiconductors under one contact", "design": {"semiconductor": "GaSb", "face": "(001)", "contact": "NiSi2"}, "name": "NiSi₂ on GaSb(001)", "semiconductor": "GaSb", "semiconductor_face": "(001)", "contact": "NiSi2", "contact_structure": "fluorite type", "contact_space_group": "Fm-3m", "spin": "none, so any magnetic order is left out", "terminating_element": null, "segregated_element": null, "method": "Periodic cells of alternating semiconductor and contact, each with two interfaces and its own orientation of the contact, which takes the strain. The learned potential PET-MAD chose each cell's endings and arrangement. Our DFT code then relaxed all but the semiconductor's middle in r²SCAN (PAW, 480 eV). A barrier joins r²SCAN's Fermi level to the bulk's HSE06 band edges through the electrostatic potential in that middle, with spin–orbit coupling in the valence edge. It and the interface energy are means of the cell's two interfaces. The interface energy is against the bulk semiconductor and the strained contact, whose strain energy is the learned potential's, at the chemical potentials given, which are in the middle of any range that is left free, and against the pure element for any added atoms. That with no reservoir has each cell at the potentials that favour it least, of those that the two crystals allow. A relaxation has settled once its forces are under 0.12 eV/Å and the next step promises under 0.03 eV, or once they are under 0.35 eV/Å and two steps have gained under 0.03 eV.", "check_against_measurements": {"summary": "The calculated electron barriers were compared with 84 published values, for cleanly laid metals and a few silicides on 16 semiconductors, and their difference between two semiconductors under one contact was 0.42 eV off (root mean square), or 0.38 eV without two partly finished cases. Diamond, SiC, GaN and ZnO were then set aside, as their barriers had been 0.6 to 1.2 eV off in separate checks of changing the contact, and on the other eleven it was 0.30 eV off, against 0.58 eV for predicting none, with barriers that were 0.16 eV too low on average, and nearly 0.4 eV on ZnS, ZnTe and CdTe. The difference between two contacts on one III–V crystal was worse than predicting none, and so was that between two nitrides or other such compounds on Si or Ge. On Ge, counting a later comparison, six of the seven contacts that were calculated under 0.35 eV measure 0.49 to 0.60. The ordered alloys, InAs, GaSb, AlSb, AlP, BP, BAs, BeTe, CdSe, the polar faces of CdS, compound contacts on any of these but Si and Ge, hole barriers, interface energies and the effect of changing the face are unchecked.", "properties": {"electron barrier": {"bar": "missed, with an error in a change of 0.42 eV, against a bar of 0.40 and 1.50 for predicting no change, once two partly finished cases are counted", "least_change_taken_as_resolved": "0.45 eV"}}, "failed": {"a barrier's change between two contacts on one III–V crystal": "an error in a change of 0.22 eV, against a bar of 0.40 and 0.17 for predicting no change", "a barrier's change between two nitrides or other such compounds on Si or Ge": "an error in a change of 0.36 eV, against a bar of 0.40 and 0.26 for predicting no change"}}, "notes": ["with one cell, the barrier is that of the arrangement found, and another search could give a different one", "every interface is clean and at 0 K; the search lets the outer 3 to 4 Å of each crystal mix, which for a reactive metal can take up most or all of the contact, as that may be only 11 Å thick", "the search is short and can miss the lowest arrangement, and the barriers have no image lowering or band bending", "the k-mesh is shifted to leave out the zone's centre, so states at a band's very edge aren't sampled; a negative barrier means that the Fermi level lies in the band, and its size is rough", "VASP supplied the band edges' small steps from the k-mesh to the true extrema, and the spin–orbit shift"], "electron_barrier_eV": 0.4, "hole_barrier_eV": 0.14, "hse06_band_gap_eV": 0.54, "interface_energy_J_per_m2": 0.9, "interface_energy_with_no_reservoir_J_per_m2": 1.26, "values_are": "means over the cells", "cells_without_a_result": 0, "barrier_standard_error_eV": 0.14, "barrier_standard_error_is": "from the 0.14 eV by which such a contact's cells usually scatter", "chemical_potentials_against_the_elements_eV": {"Ga": -0.23, "Sb": -0.23, "Ni": -0.53, "Si": -0.26}, "cells": [{"contact_face": "(100)", "contact_strains_percent": [1.8, 1.8], "area_angstrom2": 75.2, "formula": "Ga33Ni31Sb32Si50", "electron_barrier_eV": 0.4, "hole_barrier_eV": 0.14, "interface_energy_J_per_m2": 0.9, "rough_electron_barriers_at_the_semiconductors_upper_and_lower_faces_from_the_field_in_its_middle_eV": [0.48, 0.32], "k_mesh": [4, 4, 1], "largest_force_eV_per_angstrom": 0.06, "relaxation_settled": true, "thickest_mixed_layer_angstrom": 0.1, "contact_atoms": 81, "contact_atoms_over_3.6_angstrom_from_the_semiconductors": 56, "structure_from_the_learned_potential": {"lattice_angstrom": [[8.672, 0.0, 0.0], [0.0, 8.672, 0.0], [-0.523, -3.364, 38.809]], "species": ["Ni", "Ni", "Ni", "Ni", "Ni", "Si", "Si", "Si", "Si", "Si", "Si", "Si", "Si", "Si", "Si", "Ni", "Ni", "Ni", "Ni", "Ni", "Ga", "Ga", "Ni", "Sb", "Sb", "Sb", "Sb", "Ga", "Ga", "Ga", "Ga", "Sb", "Sb", "Sb", "Sb", "Ga", "Ga", "Ga", "Ga", "Sb", "Sb", "Sb", "Sb", "Ga", "Ga", "Ga", "Ga", "Sb", "Sb", "Sb", "Sb", "Ga", "Ga", "Ga", "Ga", "Sb", "Sb", "Sb", "Sb", "Ga", "Ga", "Ga", "Ga", "Sb", "Sb", "Sb", "Sb", "Ga", "Ga", "Ga", "Ga", "Sb", "Sb", "Sb", "Sb", "Ga", "Ga", "Ga", "Ga", "Sb", "Sb", "Sb", "Sb", "Ga", "Ga", "Ga", "Ni", "Ni", "Ni", "Ni", "Ni", "Si", "Si", "Si", "Si", "Si", "Si", "Si", "Si", "Si", "Si", "Ni", "Ni", "Ni", "Ni", "Ni", "Si", "Si", "Si", "Si", "Si", "Si", "Si", "Si", "Si", "Si", "Ni", "Ni", "Ni", "Ni", "Ni", "Si", "Si", "Si", "Si", "Si", "Si", "Si", "Si", "Si", "Si", "Ni", "Ni", "Ni", "Ni", "Ni", "Si", "Si", "Si", "Si", "Si", "Si", "Si", "Si", "Si", "Si"], "cartesian_positions_angstrom": [[1.103, 5.426, -14.757], [8.064, 0.224, -14.724], [2.861, 1.935, -14.712], [4.609, 7.126, -14.683], [6.324, 3.714, -14.641], [1.937, 3.665, -13.407], [2.82, 6.265, -13.373], [8.079, 4.617, -13.35], [6.356, 8.034, -13.336], [4.598, 2.747, -13.331], [7.228, 1.935, -13.279], [3.771, 0.215, -13.285], [0.268, 7.172, -13.292], [1.106, 1.09, -13.262], [5.41, 5.43, -13.157], [2.036, 7.999, -12.177], [3.592, 4.468, -12.164], [0.248, 2.901, -12.128], [5.524, 1.055, -12.09], [7.233, 6.334, -12.091], [5.048, 2.977, -10.748], [3.183, 6.396, -10.715], [5.361, 5.476, -10.702], [7.589, 4.329, -10.498], [2.12, 3.274, -10.301], [6.2, 8.039, -10.236], [2.07, 0.206, -9.863], [4.525, 4.58, -8.648], [8.41, 8.566, -8.601], [4.299, 8.71, -8.378], [0.362, 4.275, -8.316], [4.319, 6.545, -6.851], [4.378, 2.314, -6.987], [0.024, 6.497, -6.918], [-0.031, 2.052, -6.933], [6.504, 2.168, -5.366], [6.504, 6.504, -5.366], [2.168, 2.168, -5.366], [2.168, 6.504, -5.366], [6.504, 4.336, -3.833], [6.504, 8.672, -3.833], [2.168, 4.336, -3.833], [2.168, 8.672, -3.833], [0.0, 0.0, -2.3], [0.0, 4.336, -2.3], [4.336, 0.0, -2.3], [4.336, 4.336, -2.3], [0.0, 2.168, -0.766], [0.0, 6.504, -0.766], [4.336, 2.168, -0.766], [4.336, 6.504, -0.766], [2.168, 6.504, 0.766], [2.168, 2.168, 0.766], [6.504, 6.504, 0.766], [6.504, 2.168, 0.766], [2.168, 8.672, 2.3], [2.168, 4.336, 2.3], [6.504, 8.672, 2.3], [6.504, 4.336, 2.3], [4.336, 4.336, 3.833], [4.336, 0.0, 3.833], [0.0, 4.336, 3.833], [0.0, 0.0, 3.833], [4.336, 6.504, 5.366], [4.336, 2.168, 5.366], [0.0, 6.504, 5.366], [0.0, 2.168, 5.366], [6.494, 2.207, 6.95], [6.532, 6.513, 6.866], [2.182, 2.165, 6.924], [2.129, 6.462, 6.902], [6.537, 8.641, 8.433], [2.077, 8.636, 8.44], [2.278, 4.325, 8.485], [6.515, 4.425, 8.486], [4.318, 7.833, 9.563], [4.393, 5.396, 9.866], [0.074, 4.319, 9.97], [8.628, 8.53, 10.119], [8.15, 2.139, 11.486], [0.369, 6.354, 11.793], [2.528, 2.546, 12.038], [3.953, 8.546, 12.104], [5.79, 4.897, 12.142], [3.114, 5.415, 12.147], [5.526, 2.247, 12.388], [2.291, 7.232, 13.62], [7.507, 5.606, 13.683], [0.616, 2.074, 13.735], [4.083, 3.772, 13.769], [5.722, 0.327, 13.842], [8.385, 3.828, 14.85], [1.426, 0.301, 14.877], [3.184, 5.533, 14.892], [7.549, 1.177, 14.896], [5.831, 4.686, 14.916], [6.658, 7.281, 14.913], [0.57, 6.404, 14.925], [2.321, 2.898, 14.938], [4.004, 8.07, 14.97], [4.956, 2.082, 15.008], [3.195, 1.164, 16.301], [1.475, 4.666, 16.287], [4.908, 6.372, 16.313], [6.686, 2.942, 16.325], [8.41, 8.111, 16.336], [4.061, 8.113, 17.594], [0.606, 6.382, 17.58], [5.8, 4.66, 17.581], [2.331, 2.917, 17.569], [7.543, 1.189, 17.562], [8.419, 3.8, 17.55], [4.939, 2.055, 17.582], [1.463, 0.312, 17.566], [6.658, 7.253, 17.558], [3.188, 5.515, 17.58], [0.603, 2.056, 18.895], [5.804, 0.316, 18.895], [2.332, 7.254, 18.913], [7.536, 5.523, 18.898], [4.064, 3.782, 18.902], [1.464, 0.321, 20.206], [6.67, 7.256, 20.211], [3.208, 5.522, 20.217], [8.407, 3.79, 20.201], [4.935, 2.049, 20.214], [5.799, 4.662, 20.21], [2.333, 2.918, 20.206], [7.537, 1.19, 20.199], [4.073, 8.123, 20.215], [0.595, 6.39, 20.214], [6.665, 2.923, 21.506], [3.207, 1.182, 21.521], [8.396, 8.126, 21.521], [4.94, 6.395, 21.538], [1.474, 4.654, 21.518], [7.511, 1.19, 22.826], [4.085, 8.132, 22.857], [0.603, 6.39, 22.849], [5.806, 4.647, 22.844], [2.346, 2.923, 22.831], [3.209, 5.504, 22.866], [8.392, 3.807, 22.836], [4.941, 2.05, 22.862], [1.468, 0.311, 22.824], [6.669, 7.284, 22.874]]}, "structure_relaxed_in_r2scan": {"lattice_angstrom": [[8.672, 0.0, 0.0], [0.0, 8.672, 0.0], [-0.515, -3.365, 38.775]], "species": ["Ni", "Ni", "Ni", "Ni", "Ni", "Si", "Si", "Si", "Si", "Si", "Si", "Si", "Si", "Si", "Si", "Ni", "Ni", "Ni", "Ni", "Ni", "Ga", "Ga", "Ni", "Sb", "Sb", "Sb", "Sb", "Ga", "Ga", "Ga", "Ga", "Sb", "Sb", "Sb", "Sb", "Ga", "Ga", "Ga", "Ga", "Sb", "Sb", "Sb", "Sb", "Ga", "Ga", "Ga", "Ga", "Sb", "Sb", "Sb", "Sb", "Ga", "Ga", "Ga", "Ga", "Sb", "Sb", "Sb", "Sb", "Ga", "Ga", "Ga", "Ga", "Sb", "Sb", "Sb", "Sb", "Ga", "Ga", "Ga", "Ga", "Sb", "Sb", "Sb", "Sb", "Ga", "Ga", "Ga", "Ga", "Sb", "Sb", "Sb", "Sb", "Ga", "Ga", "Ga", "Ni", "Ni", "Ni", "Ni", "Ni", "Si", "Si", "Si", "Si", "Si", "Si", "Si", "Si", "Si", "Si", "Ni", "Ni", "Ni", "Ni", "Ni", "Si", "Si", "Si", "Si", "Si", "Si", "Si", "Si", "Si", "Si", "Ni", "Ni", "Ni", "Ni", "Ni", "Si", "Si", "Si", "Si", "Si", "Si", "Si", "Si", "Si", "Si", "Ni", "Ni", "Ni", "Ni", "Ni", "Si", "Si", "Si", "Si", "Si", "Si", "Si", "Si", "Si", "Si"], "cartesian_positions_angstrom": [[1.087, 5.415, -14.768], [8.046, 0.211, -14.733], [2.838, 1.923, -14.703], [4.599, 7.131, -14.688], [6.311, 3.719, -14.644], [1.912, 3.657, -13.407], [2.807, 6.262, -13.394], [8.071, 4.613, -13.352], [6.339, 8.021, -13.345], [4.587, 2.747, -13.341], [7.22, 1.938, -13.307], [3.765, 0.212, -13.27], [0.246, 7.157, -13.303], [1.085, 1.082, -13.269], [5.395, 5.435, -13.169], [2.014, 7.983, -12.186], [3.573, 4.477, -12.206], [0.228, 2.881, -12.121], [5.537, 1.061, -12.098], [7.212, 6.324, -12.094], [4.971, 2.959, -10.75], [3.178, 6.381, -10.732], [5.349, 5.445, -10.672], [7.586, 4.337, -10.506], [2.107, 3.197, -10.335], [6.189, 8.031, -10.232], [2.076, 0.143, -9.844], [4.584, 4.622, -8.592], [8.401, 8.567, -8.61], [4.304, 8.715, -8.386], [0.388, 4.293, -8.341], [4.326, 6.587, -6.817], [4.378, 2.324, -6.993], [0.02, 6.509, -6.916], [-0.03, 2.056, -6.946], [6.504, 2.168, -5.366], [6.504, 6.504, -5.366], [2.168, 2.168, -5.366], [2.168, 6.504, -5.366], [6.504, 4.336, -3.833], [6.504, 8.672, -3.833], [2.168, 4.336, -3.833], [2.168, 8.672, -3.833], [0.0, 0.0, -2.3], [0.0, 4.336, -2.3], [4.336, 0.0, -2.3], [4.336, 4.336, -2.3], [0.0, 2.168, -0.766], [0.0, 6.504, -0.766], [4.336, 2.168, -0.766], [4.336, 6.504, -0.766], [2.168, 6.504, 0.766], [2.168, 2.168, 0.766], [6.504, 6.504, 0.766], [6.504, 2.168, 0.766], [2.168, 8.672, 2.3], [2.168, 4.336, 2.3], [6.504, 8.672, 2.3], [6.504, 4.336, 2.3], [4.336, 4.336, 3.833], [4.336, 0.0, 3.833], [0.0, 4.336, 3.833], [0.0, 0.0, 3.833], [4.336, 6.504, 5.366], [4.336, 2.168, 5.366], [0.0, 6.504, 5.366], [0.0, 2.168, 5.366], [6.5, 2.208, 6.955], [6.532, 6.526, 6.864], [2.178, 2.177, 6.923], [2.131, 6.483, 6.902], [6.547, 8.648, 8.444], [2.076, 8.659, 8.451], [2.262, 4.346, 8.479], [6.531, 4.438, 8.487], [4.317, 7.796, 9.557], [4.398, 5.352, 9.887], [0.078, 4.31, 9.994], [8.635, 8.542, 10.127], [8.113, 2.144, 11.505], [0.361, 6.372, 11.793], [2.522, 2.549, 12.103], [3.934, 8.57, 12.112], [5.794, 4.895, 12.187], [3.084, 5.381, 12.197], [5.529, 2.236, 12.4], [2.284, 7.218, 13.624], [7.521, 5.61, 13.712], [0.589, 2.071, 13.764], [4.113, 3.763, 13.795], [5.723, 0.311, 13.856], [8.386, 3.828, 14.874], [1.417, 0.293, 14.872], [3.191, 5.524, 14.903], [7.53, 1.184, 14.938], [5.838, 4.678, 14.945], [6.649, 7.271, 14.938], [0.583, 6.401, 14.945], [2.325, 2.898, 14.955], [4.001, 8.046, 14.967], [4.982, 2.074, 15.019], [3.197, 1.145, 16.297], [1.477, 4.666, 16.303], [4.902, 6.362, 16.328], [6.695, 2.944, 16.347], [8.411, 8.104, 16.345], [4.056, 8.104, 17.594], [0.603, 6.384, 17.591], [5.796, 4.649, 17.594], [2.334, 2.909, 17.564], [7.549, 1.181, 17.571], [8.418, 3.803, 17.566], [4.937, 2.059, 17.586], [1.462, 0.306, 17.571], [6.656, 7.254, 17.562], [3.182, 5.518, 17.596], [0.61, 2.058, 18.891], [5.798, 0.32, 18.886], [2.328, 7.255, 18.921], [7.528, 5.528, 18.899], [4.05, 3.782, 18.903], [1.46, 0.321, 20.198], [6.66, 7.258, 20.197], [3.2, 5.518, 20.211], [8.403, 3.791, 20.189], [4.924, 2.046, 20.196], [5.79, 4.663, 20.198], [2.333, 2.912, 20.202], [7.538, 1.186, 20.182], [4.073, 8.123, 20.203], [0.589, 6.384, 20.206], [6.654, 2.921, 21.466], [3.21, 1.178, 21.5], [8.386, 8.124, 21.495], [4.931, 6.396, 21.514], [1.469, 4.649, 21.497], [7.5, 1.193, 22.794], [4.065, 8.127, 22.836], [0.592, 6.382, 22.82], [5.799, 4.643, 22.808], [2.34, 2.919, 22.805], [3.203, 5.502, 22.837], [8.384, 3.795, 22.794], [4.939, 2.054, 22.827], [1.466, 0.298, 22.788], [6.665, 7.277, 22.84]]}}], "notes_on_the_results": {"notes": ["the search could add or remove atoms at the chemical potentials given, as if from a reservoir, and the interface energy includes what that gained; had the two crystals been their only source, with pure elements left over, the same cells would give 1.26 J/m², or less if those elements reacted in turn", "the calculated gap is 0.2 to 0.4 eV narrower than the measured one"]}, "run_times": ["structure search with the learned potential PET-MAD (146 atoms): 880 s on 16 vCPUs (AMD EPYC).", "r²SCAN relaxation in our DFT code (146 atoms): 137 s on 16 vCPUs (AMD EPYC).", "r²SCAN single point in our DFT code (146 atoms): 1,063 s on 16 vCPUs (AMD EPYC)."]}